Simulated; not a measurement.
{"title": "GeH₄(g) → GeH₃* + H*, at two top atoms that face each other across a trough (bare Al and bare N) on AlN(10-10)", "sort": "dissociative adsorption", "process": "epitaxy on AlN from the vapour, or its doping, pretreatment or contamination", "equation": "GeH₄(g) → GeH₃* + H*", "surface": "AlN(10-10): the unreconstructed m-plane. It is clean. The site is two top atoms that face each other across a trough (Al and N), which are bare. In the equation, * marks a group on the surface.", "molecules": ["germane"], "series": [{"series": "dissociative adsorption, as the reaction changes (crystal: AlN; face: (10-10); cover of the other sites: none; at two top atoms that face each other across a trough (bare Al and bare N))", "what_changes": "the reaction", "here": "GeH₄(g) → GeH₃* + H*"}, {"series": "dissociative adsorption, as the crystal changes (reaction: GeH₄(g) → GeH₃* + H*; face: (10-10); cover of the other sites: none; site: two top atoms that face each other across a trough)", "what_changes": "the crystal", "here": "AlN, at two top atoms that face each other across a trough (bare Al and bare N)"}, {"series": "dissociative adsorption, as the site changes (reaction: GeH₄(g) → GeH₃* + H*; crystal: AlN; face: (10-10); cover of the other sites: none)", "what_changes": "the site", "here": "at two top atoms that face each other across a trough (bare Al and bare N)"}], "method": {"slab": "The slab has 6 atomic layers, and was built at the bulk's r²SCAN+rVV10 lattice constants. Its lowest two layers are held, as is the underside's ending of H. The top's reconstruction and cover were chosen, and weren't tested against others. For this record DFT relaxed all but the 48 held atoms of the slab's 112 (Al₄₈N₄₈H₁₆), in a periodic cell of 12.42 by 9.95 Å at 90° (1.23 nm²) that is 25 Å high.", "dft": "Plane-wave PAW DFT in our DFT code, with a cutoff of 510 eV (around which the plane waves fade out), a 2×2 mesh of k-points shifted from Γ by 0.5 and 0.5 of a step, Gaussian smearing of 0.02 eV and a dipole correction. Each gas is one molecule in a box, at the same cutoff. Structures were converged on r²SCAN+rVV10's own forces, to 0.03 eV/Å unless a doubt says otherwise, by our optimiser, in which a learned potential only chooses the next point. Each energy is then a single point with a search for lower electronic states, magnetic ones included. The values in HSE06-D3(BJ), rev-vdW-DF2, RPBE and ωB97M-V are such single points on r²SCAN+rVV10's structures, and not those methods' own minima or saddles. RPBE has no dispersion term, so can put a state that dispersion binds, as it does a large adsorbed molecule, far too high.", "search": "Paths were searched with the potential PET-MAD (PET-MAD-S 1.6, learned from r²SCAN without spin), with D3(BJ) added. From 2 choices of reacting atoms it relaxed 110 poses with the bonds half made, tried to climb from 17 of them to saddles, and drove the bonds from 10 other starts, and found 8 paths, repeats included. The choices were of these sorts: GeH₃ goes to the Al atom and H to the N atom; GeH₃ goes to the N atom and H to the Al atom. 2 of the lowest paths were then tried in DFT. The record gives one that runs downhill from the gas if there is one, and otherwise the lowest, preferring those without side reactions. Each saddle has a negative curvature in DFT, and was followed down on both sides. A lower path, or another reaction altogether, may exist. Any barrier between the gas and the path's start wasn't searched for in DFT.", "zero_point_terms": "They are harmonic, from the vibrations of 13 atoms at and around the reacting bonds, with all the others held. Each is for r²SCAN+rVV10's own states, and needn't suit a method whose value is between others.", "warnings": "The optimiser's points go through the program's interface for dynamics, which can warn of a trajectory's energy whenever the search jumps to an unrelated structure. A real change of electronic state at a given structure shows against its single point, and is then listed as a doubt."}, "known_errors": ["This sort of step missed our check against measurements. Against 3 measured activation energies of hydrides' and HCl's sticking on Si(001) and Ge(001), with zero-point terms added and the lowest of our mechanisms for each, r²SCAN+rVV10 was off by 0.33 eV on average (98% of their mean size), and too low in each. On the same structures the error was 0.26 eV (77%) in HSE06-D3(BJ), 0.21 eV (62%) in rev-vdW-DF2, 0.19 eV (57%) in RPBE. An apparent activation energy of sticking is only a rough measure of the saddle's energy from the gas.", "In 94 random steps of this kind, a second search with two to four times the tries found a path more than 0.1 eV lower, or one with no barrier, in 6, where barriers averaged 1.0 eV. Six slower ones hadn't ended, and neither search can find a mechanism that wasn't among its routes.", "On our structures, mostly of non-metals, VASP's single points repeated 133 of r²SCAN+rVV10's barriers to 0.008 eV on average (1% of their mean size), and 159 reaction energies to 0.012 eV (1%). A finer k-mesh moved such values by under 0.01 eV on average (under 1%), and by 0.17 eV at most.", "Energies are electronic ones, extrapolated to no smearing, with no zero-point, thermal or entropy terms and no spin–orbit coupling. They hold for this slab and coverage, and the slab's size wasn't varied for this case."], "reacting_bonds": {"site_and_mechanism": "GeH₃ goes to the Al atom and H to the N atom", "bonds_to_form": ["Ge113–Al2", "H114–N14"], "bonds_to_break": ["Ge113–H114"]}, "outcome": "One saddle was found on the path.", "values": [{"quantity": "barrier", "definition": "The energy of the saddle less that of the path's start.", "eV": {"r²SCAN+rVV10": 0.37, "HSE06-D3(BJ)": 0.36, "rev-vdW-DF2": 0.32, "RPBE": 0.4, "ωB97M-V": 0.55}, "agreement": "The slab's 4 methods with dispersion span 0.23 eV, or 62% of r²SCAN+rVV10's value.", "zero_point_term_to_add_eV": {"r²SCAN+rVV10": -0.1}}, {"quantity": "saddle's energy from the gas", "definition": "The energy of the saddle less that of the reactants apart. It's negative where the saddle lies below the gas's level.", "eV": {"r²SCAN+rVV10": -0.2, "HSE06-D3(BJ)": -0.33, "rev-vdW-DF2": -0.19, "RPBE": 0.33, "ωB97M-V": -0.02}, "agreement": "The slab's 4 methods with dispersion agree on the sign, and span 0.31 eV, or 155% of r²SCAN+rVV10's value. RPBE, without dispersion, has the opposite sign to r²SCAN+rVV10.", "zero_point_term_to_add_eV": {"r²SCAN+rVV10": -0.05}}, {"quantity": "reverse barrier", "definition": "The energy of the saddle less that of the path's end.", "eV": {"r²SCAN+rVV10": 1.76, "HSE06-D3(BJ)": 1.84, "rev-vdW-DF2": 1.65, "RPBE": 1.7, "ωB97M-V": 1.91}, "agreement": "The slab's 4 methods with dispersion span 0.26 eV, or 15% of r²SCAN+rVV10's value.", "zero_point_term_to_add_eV": {"r²SCAN+rVV10": -0.16}}, {"quantity": "adsorption energy", "definition": "The energy of the path's start less that of the reactants apart. It's negative where the gas binds, before it reacts. Only places near the reacting sites were searched.", "eV": {"r²SCAN+rVV10": -0.57, "HSE06-D3(BJ)": -0.69, "rev-vdW-DF2": -0.51, "RPBE": -0.07, "ωB97M-V": -0.57}, "agreement": "The slab's 4 methods with dispersion agree on the sign, and span 0.18 eV, or 32% of r²SCAN+rVV10's value. RPBE, without dispersion, has the same sign as r²SCAN+rVV10.", "zero_point_term_to_add_eV": {"r²SCAN+rVV10": 0.04}}, {"quantity": "reaction energy", "definition": "The energy of the path's end less that of the reactants apart. It's negative where the step releases energy. The product is the minimum in which this path ends, and may not be the lowest.", "eV": {"r²SCAN+rVV10": -1.96, "HSE06-D3(BJ)": -2.17, "rev-vdW-DF2": -1.84, "RPBE": -1.37, "ωB97M-V": -1.93}, "agreement": "The slab's 4 methods with dispersion agree on the sign, and span 0.33 eV, or 17% of r²SCAN+rVV10's value. RPBE, without dispersion, has the same sign as r²SCAN+rVV10.", "zero_point_term_to_add_eV": {"r²SCAN+rVV10": 0.11}}], "rate_constants": {"about": "log₁₀ of rates in s⁻¹ over one saddle at one site, by harmonic transition-state theory. Each takes its method's energies, and r²SCAN+rVV10's quantum vibrations of the atoms that the zero-point terms cover, with those under 50 cm⁻¹ raised to that. The spread is that of the methods with dispersion. It isn't the whole error, since tunnelling, other paths, anharmonic motion and the other atoms' entropy are left out. None is given where a barrier is too low for the theory, or from a molecule that the method binds by under 3kT. They haven't been checked against measurements, and aren't rates of growth or etching.", "tables": [{"of": "From the gas over the saddle. It's for a free site and an ideal gas at 1 Torr, and holds while adsorbed molecules mostly desorb again. None is given where they would mostly fill the site.", "rates": [{"celsius": 1100, "log10_per_second": {"r²SCAN+rVV10": 4.0, "HSE06-D3(BJ)": 4.5, "rev-vdW-DF2": 4.0, "RPBE": 2.1, "ωB97M-V": 3.3}, "spread_in_decades": 1.2}, {"celsius": 1350, "log10_per_second": {"r²SCAN+rVV10": 4.0, "HSE06-D3(BJ)": 4.4, "rev-vdW-DF2": 4.0, "RPBE": 2.4, "ωB97M-V": 3.4}, "spread_in_decades": 1.0}, {"celsius": 1600, "log10_per_second": {"r²SCAN+rVV10": 4.0, "HSE06-D3(BJ)": 4.4, "rev-vdW-DF2": 4.0, "RPBE": 2.6, "ωB97M-V": 3.5}, "spread_in_decades": 0.9}]}, {"of": "From the path's start over the saddle. The molecule can desorb instead, so this doesn't rank gases by how readily they react.", "rates": [{"celsius": 1100, "log10_per_second": {"r²SCAN+rVV10": 11.5, "HSE06-D3(BJ)": 11.5, "rev-vdW-DF2": 11.6, "RPBE": null, "ωB97M-V": 10.8}, "spread_in_decades": 0.8}, {"celsius": 1350, "log10_per_second": {"r²SCAN+rVV10": 11.6, "HSE06-D3(BJ)": 11.7, "rev-vdW-DF2": 11.8, "RPBE": null, "ωB97M-V": 11.1}, "spread_in_decades": 0.7}, {"celsius": 1600, "log10_per_second": {"r²SCAN+rVV10": 11.8, "HSE06-D3(BJ)": 11.8, "rev-vdW-DF2": null, "RPBE": null, "ωB97M-V": 11.3}}]}, {"of": "Backwards from the path's end over the saddle.", "rates": [{"celsius": 1100, "log10_per_second": {"r²SCAN+rVV10": 7.5, "HSE06-D3(BJ)": 7.2, "rev-vdW-DF2": 7.9, "RPBE": 7.7, "ωB97M-V": 6.9}, "spread_in_decades": 1.0}, {"celsius": 1350, "log10_per_second": {"r²SCAN+rVV10": 8.4, "HSE06-D3(BJ)": 8.2, "rev-vdW-DF2": 8.8, "RPBE": 8.6, "ωB97M-V": 8.0}, "spread_in_decades": 0.8}, {"celsius": 1600, "log10_per_second": {"r²SCAN+rVV10": 9.1, "HSE06-D3(BJ)": 8.9, "rev-vdW-DF2": 9.4, "RPBE": 9.3, "ωB97M-V": 8.7}, "spread_in_decades": 0.7}]}]}, "states": {"about": "All of these are r²SCAN+rVV10's, unless a key names another method. An atom's number is its place in the cell, and a bonded neighbour is any atom within about 1.3 times the sum of the covalent radii, which at a saddle can be a mere contact. Energies count from the surface before the step, with any arriving gas far away. An imaginary wavenumber is from DFT's curvature along a direction that the optimiser's model gave, so its size is a lower limit. Stiff vibrations are the harmonic ones above 1300 cm⁻¹, of the atoms around the reacting bonds alone. A slab's gap and edges are those of the whole thin slab at its k-points, surface states and underside included, so they aren't the material's own. Those points omit Γ, so they can overstate even the slab's gap, and serve only to compare states. Where a molecule has no bound empty level, its LUMO is a state of its box. The dipole is the whole cell's, and is positive where its positive end is on top.", "in_order": [{"state": "the surface before the step", "is": "a minimum", "bonded_neighbours_Å": {"Al2": "N6 1.76, N22 1.84, N23 1.84", "N14": "Al10 1.76, Al19 1.83, Al18 1.83"}, "bader_charges_e": {"Al2": 2.43, "N14": -2.42}, "gap_eV": {"r²SCAN+rVV10": 3.45, "HSE06-D3(BJ)": 4.18}, "band_edges_from_the_vacuum_eV": {"r²SCAN+rVV10": {"highest_filled": -5.82, "lowest_empty": -2.37}, "HSE06-D3(BJ)": {"highest_filled": -6.3, "lowest_empty": -2.12}}, "dipole_e_Å": 0.98}, {"state": "the arriving gas", "is": "a molecule of GeH₄", "lengths_Å": {"Ge113–H114": 1.52}, "stiff_vibrations_per_cm": [2165, 2175, 2176, 2176], "bonded_neighbours_Å": {"Ge113": "H114 1.52, H117 1.52, H116 1.52, H115 1.52", "H114": "Ge113 1.52"}, "bader_charges_e": {"Ge113": 1.32, "H114": -0.33}, "homo_lumo_gap_eV": {"r²SCAN+rVV10": 8.5, "HSE06-D3(BJ)": 8.66}}, {"state": "the path's start", "is": "a minimum", "energy_eV": -0.57, "lengths_Å": {"Ge113–Al2": 4.33, "H114–N14": 2.84, "Ge113–H114": 1.52}, "stiff_vibrations_per_cm": [1998, 2133, 2177, 2219], "bonded_neighbours_Å": {"Al2": "N6 1.76, N22 1.83, N23 1.84", "N14": "Al10 1.76, Al19 1.83, Al18 1.83", "Ge113": "H115 1.51, H114 1.52, H116 1.53, H117 1.57", "H114": "Ge113 1.52"}, "bader_charges_e": {"Al2": 2.43, "N14": -2.42, "Ge113": 1.36, "H114": -0.28, "sum over the atoms from the gas": -0.04}, "gap_eV": {"r²SCAN+rVV10": 3.29, "HSE06-D3(BJ)": 4.02}, "dipole_e_Å": 1.22, "other_bonds_since_the_reactants": "Al1–H117 formed"}, {"state": "the saddle", "is": "a saddle", "energy_eV": -0.2, "lengths_Å": {"Ge113–Al2": 3.16, "H114–N14": 1.62, "Ge113–H114": 1.71}, "angles_deg": {"H114–Ge113–Al2": 57, "Ge113–H114–N14": 165}, "imaginary_wavenumber_per_cm": 766, "stiff_vibrations_per_cm": [1785, 2082, 2121], "bonded_neighbours_Å": {"Al2": "N6 1.77, N22 1.84, N23 1.85", "N14": "Al10 1.79, Al19 1.86, Al18 1.87", "Ge113": "H115 1.53, H116 1.54, H117 1.61, H114 1.71", "H114": "Ge113 1.71"}, "bader_charges_e": {"Al2": 2.42, "N14": -2.3, "Ge113": 0.97, "H114": 0.02, "sum over the atoms from the gas": -0.18}, "gap_eV": {"r²SCAN+rVV10": 3.18, "HSE06-D3(BJ)": 3.91}, "dipole_e_Å": 1.03, "other_bonds_since_the_reactants": "Al1–H117 formed"}, {"state": "the path's end", "is": "a minimum", "energy_eV": -1.96, "lengths_Å": {"Ge113–Al2": 2.55, "H114–N14": 1.02, "Ge113–H114": 2.89}, "stiff_vibrations_per_cm": [1630, 2026, 2094, 3436], "bonded_neighbours_Å": {"Al2": "N6 1.81, N22 1.91, N23 1.93, Ge113 2.55", "N14": "H114 1.02, Al10 1.85, Al19 1.93, Al18 1.95", "Ge113": "H116 1.53, H115 1.55, H117 1.65, Al2 2.55, Al1 3.07", "H114": "N14 1.02"}, "bader_charges_e": {"Al2": 2.42, "N14": -2.06, "Ge113": 0.46, "H114": 0.38, "sum over the atoms from the gas": -0.4}, "gap_eV": {"r²SCAN+rVV10": 2.8, "HSE06-D3(BJ)": 3.5}, "dipole_e_Å": 0.95, "other_bonds_since_the_reactants": "Al1–Ge113 and Al1–H117 formed"}]}, "structures": {"about": "Positions in Å of the reacting groups and the atoms that hold them, with the vacuum along +z. The slab is periodic in its plane, so two bonded atoms may be printed a cell apart. The minima and saddles are r²SCAN+rVV10's.", "the path's start": "Al1 1.55 2.58 13.62; Al2 4.65 2.59 13.52; N6 4.65 4.34 13.73; Al10 4.66 -2.38 13.52; N14 4.65 -0.63 13.73; Al18 3.10 -0.05 12.95; Al19 6.21 -0.05 12.96; N22 3.09 1.85 12.89; N23 6.21 1.85 12.88; Ge113 1.93 0.96 16.46; H114 3.28 0.51 15.95; H115 0.91 -0.14 16.66; H116 2.06 1.84 17.70; H117 1.33 1.97 15.43", "the saddle": "Al1 1.58 2.56 13.66; Al2 4.64 2.58 13.55; N6 4.65 4.34 13.72; Al10 4.65 -2.38 13.52; N14 4.64 -0.61 13.75; Al18 3.08 -0.04 12.89; Al19 6.22 -0.04 12.95; N22 3.10 1.85 12.84; N23 6.20 1.85 12.90; Ge113 3.25 1.28 16.07; H114 4.17 0.37 14.95; H115 2.62 0.33 17.09; H116 3.75 2.50 16.86; H117 1.92 1.90 15.42", "the path's end": "Al1 1.60 2.56 13.70; Al2 4.60 2.62 13.78; N6 4.65 4.43 13.69; Al10 4.65 -2.55 13.50; N14 4.65 -0.72 13.76; Al18 3.05 -0.01 12.90; Al19 6.25 -0.02 12.93; N22 3.12 1.86 12.85; N23 6.16 1.87 12.94; Ge113 3.54 1.96 16.00; H114 4.62 -0.40 14.73; H115 3.42 0.53 16.57; H116 3.36 2.87 17.22; H117 1.99 2.03 15.45"}, "run_times": ["relaxations with the learned potential PET-MAD and D3(BJ) (112 atoms): 51 s on 8 vCPUs (AMD EPYC).", "search for the step's paths with the learned potential PET-MAD and D3(BJ) (117 atoms): 2,675 s on 16 vCPUs (AMD EPYC).", "r²SCAN+rVV10 relaxation in our DFT code, with the learned potential PET-MAD choosing the steps, 3 runs (112 to 117 atoms): 46 to 254 s each on 16 vCPUs (AMD EPYC, Intel Xeon).", "r²SCAN+rVV10 single point in our DFT code, with a search for lower electronic states, 6 runs (112 to 117 atoms): 85 to 248 s each on 16 vCPUs (AMD EPYC, AMD EPYC 9755, Intel Xeon).", "r²SCAN+rVV10 relaxation of a molecule in our DFT code, with the learned potential PET-MAD choosing the steps (5 atoms): 18 s on 8 vCPUs (AMD EPYC).", "r²SCAN+rVV10 single point of a molecule in our DFT code, with a search for lower electronic states (5 atoms): 19 s on 8 vCPUs (AMD EPYC).", "r²SCAN+rVV10 search for saddles and their ends in our DFT code, with the learned potential PET-MAD choosing the steps (117 atoms): 935 s on 16 vCPUs (Intel Xeon).", "rev-vdW-DF2 single point of a molecule in our DFT code, with a search for lower electronic states (5 atoms): 11 s on 8 vCPUs (AMD EPYC).", "RPBE single point of a molecule in our DFT code, with a search for lower electronic states (5 atoms): 6 s on 8 vCPUs (AMD EPYC).", "HSE06-D3(BJ) single point of a molecule in our DFT code, with a search for lower electronic states (5 atoms): 16 s on 8 vCPUs (AMD EPYC).", "ωB97M-V single point of a molecule in our DFT code, with a search for lower electronic states (5 atoms): 36 s on 8 vCPUs (AMD EPYC).", "rev-vdW-DF2 single point in our DFT code, with a search for lower electronic states (112 atoms): 79 s on 16 vCPUs (AMD EPYC).", "RPBE single point in our DFT code, with a search for lower electronic states (112 atoms): 56 s on 16 vCPUs (AMD EPYC).", "HSE06-D3(BJ) single point in our DFT code, with a search for lower electronic states (112 atoms): 18 s on one H200.", "ωB97M-V single point in our DFT code, with a search for lower electronic states (112 atoms): 44 s on one H200.", "rev-vdW-DF2 single points on 3 structures in our DFT code, with a search for lower electronic states (117 atoms): 244 s on 16 vCPUs (AMD EPYC 9755).", "RPBE single points on 3 structures in our DFT code, with a search for lower electronic states (117 atoms): 213 s on 16 vCPUs (AMD EPYC 9755).", "HSE06-D3(BJ) single points on 3 structures in our DFT code, with a search for lower electronic states (117 atoms): 48 s on one H100.", "ωB97M-V single points on 3 structures in our DFT code, with a search for lower electronic states (117 atoms): 125 s on one H100.", "r²SCAN+rVV10 force constants by finite differences in our DFT code, 4 runs (112 to 117 atoms): 965 to 1,427 s each on 16 vCPUs (AMD EPYC 9755, Intel Xeon, Intel Xeon 6975P-C, Intel Xeon Platinum 8488C).", "r²SCAN+rVV10 force constants by finite differences in our DFT code (5 atoms): 53 s on 8 vCPUs (AMD EPYC)."]}